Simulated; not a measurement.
{"film": "borophosphosilicate glass with three B and two P to 14 Si", "guest": "Cu", "method": "Plane-wave PAW DFT in our DFT code, at Γ, in fixed periodic cells with one added atom of the guest. Many starts were proposed by a learned potential, and r²SCAN found every structure here, with a cutoff of 330 eV, coarse grids and a held total spin. Energies are single points at those structures, with a free spin and the program's search for lower electronic states, in r²SCAN, r²SCAN+rVV10 and PBEsol at 570 eV, and in HSE06 and DD-PBE0 at 510 eV. (The cutoffs are smooth, and the program's warnings quote their upper ends, 10% higher.) Another method may prefer another site, spin or path than r²SCAN's. DD-PBE0 is PBE0 with 1/ε∞ of exact exchange, here 0.46. A full shell with a wide gap was tested for a magnetic state only in r²SCAN. There is no spin–orbit coupling, and no thermal or zero-point term. A cell's highest filled and lowest empty Kohn–Sham levels are given where they lie at the guest, shifted for its images, which can put them outside the gap.", "cells": "The film is modelled by 5 periodic cells, with no surface, which were chosen from 12 for a low energy and a wide gap. Each was built from chosen groups, with no dangling bond, by Wooten, Winer and Weaire's bond switching on our own rough springs, at a chosen 2.18 g/cm³, so its chemistry is assumed, and a deposited film has more defects. The learned potential PET-MAD-S 1.6 then relaxed each, with or without a brief anneal, and kept whichever of 40 or more local disturbances lowered it, and r²SCAN+rVV10 relaxed it to zero stress. This record uses 2 of them.", "check_against_measurements": "We found no measured energy of solution or charge level to check these against. Ten ions' bonds in silica, two silicate glasses and As₂Se₃ were a mean of 3.7% from those in X-ray absorption, and mostly too long, which missed our mark of 3%. The measured ions have compensating charges nearby, which these lack, and six are in a glass of another composition.", "known_errors": "Cells scatter by a median 0.14 eV, and in 10 trials another seed's first search moved the stablest energy by a mean of 0.15 eV (each about 6% of a typical one), and at worst by 0.65 eV. In cells four times as large, 9 energies at charge +1 moved by a mean of 0.02 eV (about 1%), 16 at +2 by 0.10 eV (2%), and 10 at higher charges by 0.25 eV (5%), and at worst by 0.53 eV. About a tenth of charged sites have a potential that is centred away from the guest, and can be further off. VASP's r²SCAN, at the same structures, differed from 21 energies of solution by a mean of 0.04 eV (1.5%). A search twice as hard found a site over 0.1 eV lower for 16 of 81 charges, and ended that much higher for 3. Real films have rarer and deeper sites, and other defects, than a few small cells do, and their density may differ.", "film_alone": {"atoms_in_a_cell": {"Si": 28, "B": 6, "P": 4, "O": 75}, "density_g_per_cm3": 2.26, "r²SCAN_permittivity_at_Γ_as_a_median_of_three_cells": {"static": 3.95, "optical": 2.19}, "gap_at_Γ_eV": {"r²SCAN": 5.89, "r²SCAN+rVV10": 5.76, "PBEsol": 5.25, "HSE06": 7.01, "DD-PBE0": 9.91}}, "definitions": "An energy of solution is that of moving one atom from its own crystal (fcc Cu, relaxed in each semilocal method on a dense mesh), or from the vacuum, to the lowest site found in a cell. Any electrons go to or from the middle of that method's gap. A real contact sets another Fermi level, and each eV higher adds the charge × 1 eV, so a negative energy needn't mean that the metal dissolves. A charge is the whole cell's, and needn't be the guest's oxidation state. Its images are corrected by Kumagai and Oba's scheme. Charges from −1 to +2 were tried. A learned potential relaxed over 100 starts in a cell, in its voids and its bonds, and at each charge r²SCAN relaxed the lowest few and some others. The guest replaces no atom, so a slow reaction with the film could end lower. A charge has values only if r²SCAN leaves no loose electron, hole or spin in the film in at least half of the cells, though the film's own bonds may take up or give a pair of electrons. A level under 0 or over the gap lies in a band. Two of the film's atoms count as bonded up to 0.33 Å over their covalent radii's sum, unless both are Si, Ge, B or P and they share two or more N, O or C neighbours. A bond is listed as broken or made only if their distance also changes by over 0.5 Å, and a metal's contacts with metals, Si or Ge aren't listed.", "stablest_charge_at_mid-gap": {"r²SCAN": "+1", "r²SCAN+rVV10": "+1", "PBEsol": "+1", "HSE06": "+1", "DD-PBE0": "+1"}, "its_mean_energy_of_solution_eV": {"from_its_crystal": {"r²SCAN": 1.19, "r²SCAN+rVV10": 1.14, "PBEsol": 1.34}, "from_the_free_atom": {"r²SCAN": -2.71, "r²SCAN+rVV10": -3.0, "PBEsol": -2.73, "HSE06": -2.54, "DD-PBE0": -2.96}}, "references'_moments_μB": {"the_free_atom": 1.0}, "mean_charge_levels_over_the_valence_edge_eV": {"r²SCAN": {"+2/+1": 0.21, "+1/−1": 3.87}, "r²SCAN+rVV10": {"+2/+1": 0.24, "+1/−1": 3.84}, "PBEsol": {"+2/+1": -0.24, "+1/−1": 3.47}, "HSE06": {"+2/+1": 1.04, "+1/−1": 4.82}, "DD-PBE0": {"+2/+1": 3.29, "+1/−1": 6.77}}, "methods_agree_on": {"the_stablest_charge": true, "the_sign_from_its_crystal": true, "the_sign_from_the_free_atom": true}, "by_charge": {"−1": {"mean_from_its_crystal_eV": {"r²SCAN": 3.03, "r²SCAN+rVV10": 3.06, "PBEsol": 3.04}, "mean_from_the_free_atom_eV": {"r²SCAN": -0.86, "r²SCAN+rVV10": -1.08, "PBEsol": -1.03, "HSE06": 0.09, "DD-PBE0": 0.66}, "r²SCAN_lowest_sites": {"cell 1": {"from_its_crystal_eV": 2.69, "charge_correction_in_that_eV": 0.34, "film's_bonds_changed": {"broken": {"P–O": 1}, "made": {"B–O": 1}}, "neighbours_Å": "O 1.80, O 1.85", "guest's_Bader_charge_e": 0.67, "cell's_moment_μB": 0, "highest_filled_level": {"over_the_film's_valence_edge_eV": 3.31, "share_on_the_guest": 0.78}, "atoms_within_3.6_Å_of_the_guest_xyz": "O 0.37 -1.75 0.26; O -0.16 1.84 -0.16; P 0.34 2.70 0.95; O 0.86 1.80 2.12; Si 1.88 -2.21 0.34; B 2.73 -0.31 -1.15; O 2.89 -0.91 0.06; O -1.63 0.16 -2.69; O 2.16 -1.05 -2.15; O 3.12 0.97 -1.37"}, "cell 2": {"from_its_crystal_eV": 3.37, "charge_correction_in_that_eV": 0.41, "film's_bonds_changed": {"broken": {"P–O": 1}}, "neighbours_Å": "O 1.82, O 1.86", "guest's_Bader_charge_e": 0.68, "cell's_moment_μB": 0, "highest_filled_level": {"over_the_film's_valence_edge_eV": 4.12, "share_on_the_guest": 0.83}, "atoms_within_3.6_Å_of_the_guest_xyz": "O 0.25 -1.35 1.19; O -0.59 1.46 -0.99; O 2.21 1.58 0.03; P -1.75 2.10 -0.21; O -2.67 0.72 0.18; O -1.10 2.20 1.34; O -0.36 -1.46 -2.37; Si -0.80 -2.52 1.09; O 2.57 -0.02 2.09; O -0.76 -3.28 -0.36; Si 2.69 1.49 1.58; O -2.40 -2.20 1.30"}}}, "0": {"mean_from_its_crystal_eV": {"r²SCAN": 2.84, "r²SCAN+rVV10": 2.81, "PBEsol": 2.97}, "mean_from_the_free_atom_eV": {"r²SCAN": -1.06, "r²SCAN+rVV10": -1.32, "PBEsol": -1.1, "HSE06": -0.39, "DD-PBE0": -0.39}, "r²SCAN_lowest_sites": {"cell 1": {"from_its_crystal_eV": 2.9, "film's_bonds_changed": {"broken": {"Si–O": 1}, "made": {"Si–O": 1}}, "neighbours_Å": "O 1.97, O 2.03, B 2.10", "guest's_Bader_charge_e": 0.52, "cell's_moment_μB": 1.0, "guest's_Hirshfeld_moment_μB": 0.39, "highest_filled_level": {"over_the_film's_valence_edge_eV": 4.22, "share_on_the_guest": 0.43}, "lowest_empty_level": {"over_the_film's_valence_edge_eV": 5.36, "share_on_the_guest": 0.34}, "atoms_within_3.6_Å_of_the_guest_xyz": "O -0.16 1.92 0.42; O -1.26 -1.51 0.49; B 1.94 -0.65 -0.49; O -1.75 0.02 -2.06; O 2.32 -1.31 0.75; O 1.76 -1.66 -1.53; O 2.84 0.39 -0.86; P 0.42 2.62 1.57; P -1.00 -2.91 0.86; O 0.69 0.10 -3.21; O 0.46 1.74 2.86; Si -0.82 0.64 -3.23; O 0.39 -3.11 1.52"}, "cell 2": {"from_its_crystal_eV": 2.78, "film's_bonds_changed": {"broken": {"P–O": 1}}, "neighbours_Å": "O 1.81, O 1.85, O 1.87", "guest's_Bader_charge_e": 1.18, "cell's_moment_μB": 1.0, "guest's_Hirshfeld_moment_μB": 0.63, "highest_filled_level": {"over_the_film's_valence_edge_eV": 1.57, "share_on_the_guest": 0.1}, "lowest_empty_level": {"over_the_film's_valence_edge_eV": 2.77, "share_on_the_guest": 0.62}, "atoms_within_3.6_Å_of_the_guest_xyz": "O -0.42 1.65 0.60; O 1.76 0.22 -0.51; O -0.41 -1.70 -0.66; P -0.27 2.92 -0.29; P 0.30 -2.41 -1.77; Si 2.50 -0.46 -1.72; O -0.71 2.42 -1.82; O -2.18 -1.30 2.02; O 1.75 -1.96 -2.02; O 1.34 3.00 -0.63; O -1.09 0.23 -3.25; O -2.93 0.98 -1.64; Si -1.79 1.55 -2.63"}}}, "+1": {"mean_from_its_crystal_eV": {"r²SCAN": 1.19, "r²SCAN+rVV10": 1.14, "PBEsol": 1.34}, "mean_from_the_free_atom_eV": {"r²SCAN": -2.71, "r²SCAN+rVV10": -3.0, "PBEsol": -2.73, "HSE06": -2.54, "DD-PBE0": -2.96}, "r²SCAN_lowest_sites": {"cell 1": {"from_its_crystal_eV": 0.97, "charge_correction_in_that_eV": 0.35, "film's_bonds_changed": {"broken": {"Si–O": 1}, "made": {"Si–O": 1}}, "neighbours_Å": "O 1.83, O 1.83", "guest's_Bader_charge_e": 0.74, "cell's_moment_μB": 0, "highest_filled_level": {"over_the_film's_valence_edge_eV": 1.27, "share_on_the_guest": 0.88}, "atoms_within_3.6_Å_of_the_guest_xyz": "O -0.63 -1.72 0.06; O 0.67 1.70 0.01; O -1.12 -0.12 -2.44; P 1.18 2.47 1.17; P -0.30 -3.10 0.45; O 1.19 1.62 2.47; O 2.93 -1.35 0.35; B 3.04 -0.84 -0.92; O -3.05 -1.36 -1.08; Si -2.21 -1.33 -2.46; O 1.10 -3.22 1.10"}, "cell 2": {"from_its_crystal_eV": 1.42, "charge_correction_in_that_eV": 0.41, "film's_bonds_changed": "none", "neighbours_Å": "O 1.87, O 1.91", "guest's_Bader_charge_e": 0.75, "cell's_moment_μB": 0, "highest_filled_level": {"over_the_film's_valence_edge_eV": 1.11, "share_on_the_guest": 0.87}, "atoms_within_3.6_Å_of_the_guest_xyz": "O 0.00 -1.55 -1.04; O 0.58 1.81 0.21; P 1.41 1.97 -1.02; O -1.50 -1.44 1.77; O 2.36 0.74 -1.17; O -1.80 1.09 -1.86; O -2.93 0.20 0.30; P 0.87 -2.24 -2.02; Si -2.64 -0.26 1.82; O 0.56 2.19 -2.32; Si -2.90 1.42 -0.73; Si -0.77 1.47 -3.03; O 2.27 -1.60 -2.24; O -2.14 0.97 2.71"}}}, "+2": {"mean_from_its_crystal_eV": {"r²SCAN": 3.93, "r²SCAN+rVV10": 3.78, "PBEsol": 4.21}, "mean_from_the_free_atom_eV": {"r²SCAN": 0.03, "r²SCAN+rVV10": -0.35, "PBEsol": 0.14, "HSE06": -0.08, "DD-PBE0": -1.3}, "r²SCAN_lowest_sites": {"cell 1": {"from_its_crystal_eV": 3.82, "charge_correction_in_that_eV": 1.61, "film's_bonds_changed": "none", "neighbours_Å": "O 1.84, O 1.84, O 2.04, O 2.54", "guest's_Bader_charge_e": 1.33, "cell's_moment_μB": 1.0, "guest's_Hirshfeld_moment_μB": 0.73, "lowest_empty_level": {"over_the_film's_valence_edge_eV": -1.15, "share_on_the_guest": 0.72}, "atoms_within_3.6_Å_of_the_guest_xyz": "O -0.22 1.57 -0.93; O 0.60 -1.29 1.17; O -1.57 -1.13 -0.65; O 0.59 -1.52 -1.95; Si -0.99 -1.45 -2.18; P 0.46 -2.79 1.23; O 2.84 -1.11 -0.89; Si -2.22 -2.32 0.36; O 3.04 1.30 0.18; P -0.75 2.67 -1.82; O -1.30 -0.19 -3.11; O -0.88 -3.28 0.62; O -2.61 -1.66 1.74; Si 2.18 -1.71 -2.22"}, "cell 2": {"from_its_crystal_eV": 4.03, "charge_correction_in_that_eV": 1.62, "film's_bonds_changed": "none", "neighbours_Å": "O 1.83, O 1.88, O 1.94", "guest's_Bader_charge_e": 1.31, "cell's_moment_μB": 1.0, "guest's_Hirshfeld_moment_μB": 0.72, "lowest_empty_level": {"over_the_film's_valence_edge_eV": -1.23, "share_on_the_guest": 0.71}, "atoms_within_3.6_Å_of_the_guest_xyz": "O 0.70 1.65 -0.36; O 0.23 -1.14 -1.47; O -1.23 -1.00 1.11; Si -2.49 0.13 1.33; O -2.85 0.55 -0.17; P 1.47 2.07 -1.59; Si -1.56 -2.64 0.84; O -1.92 1.38 2.13; O 2.40 0.91 -1.95; O -1.82 1.35 -2.36; P 0.96 -2.02 -2.45; O 0.27 0.72 3.27; O -0.13 -3.37 0.92; O -2.32 -2.60 -0.59"}}}}, "run_times": ["the guest's starting places, by geometry alone, 2 runs: 12 s each on 4 vCPUs (AMD EPYC).", "relaxations with a learned potential, and not DFT, 16 runs (114 atoms): 7 to 43 s each on one shared H100.", "relaxations at each charge, in r²SCAN at the searches' cutoff, in our DFT code, 2 runs (114 atoms): 137 to 144 s each on one H200.", "single points in r²SCAN, then r²SCAN+rVV10, then PBEsol, with the search for lower states, in our DFT code, 10 runs (113 to 114 atoms): 68 to 293 s each on 8 vCPUs (AMD EPYC, Intel Xeon).", "single points in HSE06, then DD-PBE0, with the search for lower states, in our DFT code, 10 runs (113 to 114 atoms): 15 to 40 s each on one H200.", "relaxations of the film with the guest taken out, in r²SCAN at the searches' cutoff, in our DFT code, 2 runs (113 atoms): 469 to 594 s each on 4 vCPUs (AMD EPYC).", "single points in r²SCAN, with the search for lower states, in our DFT code, 2 runs (113 atoms): 119 to 227 s each on 8 vCPUs (AMD EPYC).", "relaxations at each charge, in r²SCAN at the searches' cutoff, in our DFT code (114 atoms): 794 s on 4 vCPUs (AMD EPYC).", "the free atom in r²SCAN, in our DFT code (1 atoms): 21 s on 8 vCPUs (AMD EPYC).", "the free atom in r²SCAN+rVV10, in our DFT code (1 atoms): 31 s on 8 vCPUs (AMD EPYC).", "the free atom in PBEsol, in our DFT code (1 atoms): 10 s on 8 vCPUs (AMD EPYC).", "the free atom in HSE06, in our DFT code (1 atoms): 35 s on 8 vCPUs (AMD EPYC).", "the free atom in DD-PBE0, in our DFT code (1 atoms): 75 s on 8 vCPUs (AMD EPYC).", "the guest's own crystal, relaxed in r²SCAN, in our DFT code (1 atoms): 8 s on 8 vCPUs (AMD EPYC).", "the guest's own crystal, relaxed in r²SCAN+rVV10, in our DFT code (1 atoms): 10 s on 8 vCPUs (AMD EPYC).", "the guest's own crystal, relaxed in PBEsol, in our DFT code (1 atoms): 7 s on 8 vCPUs (AMD EPYC)."]}